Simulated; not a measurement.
{"film": "amorphous In–Ga–Zn oxide (In:Ga:Zn = 3:1:2)", "defect": "one added H", "method": "Plane-wave PAW DFT in VASP 6.6.1, with the potentials In_d, Ga_d_GW, Zn, O and H, at 450 eV, in a periodic amorphous cell of about 72 metal atoms, made self-consistent at the one k-point (¼, ¼, ¼). Each run begins with a rough one in PBEsol, which in a charged cell gives a BRMIX warning, as it starts from neutral atoms. Every run is a single point at a structure that r²SCAN relaxed in our DFT code, in a cell that a learned potential had quenched. A defect's structure is a minimum from a search about one site. It needn't be the lowest there, nor its charge the stable one. The cell has one defect for about 100 O, and a uniform background cancels any charge. Its O are matched to the perfect film's by the least movement, which also names any vacant site, and a distance from the defect is from the nearest of that site and its H. r²SCAN and LAK are meta-GGAs, and HSE06 is a screened hybrid. A quadrupole coupling, as NMR sees it, is C_Q = eQV_zz/h, where V_zz is the largest principal value in size of the electric field gradient at the nucleus, with the atoms at rest and no spin. η is that tensor's asymmetry, from 0 to 1, and near 1 the sign of C_Q means little. Q is 2.85783 for ²H, −25.58 for ¹⁷O, 772 for ¹¹⁵In, 107 for ⁷¹Ga and 122 for ⁶⁷Zn, in mb (Pyykkö, Mol. Phys. 116, 1328, 2018), the last good to 8%. The cores are frozen, so their polarisation is left out. The atoms described are any H, any hydroxyl's O, the nearest metal to any H on metal and, where electrons are trapped, the nearby metal or pair of metals whose spheres gain most s electrons in r²SCAN. Beside an H, those must also match the metals that hold the electrons in our DFT code. If that leaves no O or no metal, the most changed one is added, which is that within 4 Å whose 1s level the defect moves most, up or down. In, Ga and Zn count as bonded to O within 2.65, 2.35 and 2.5 Å, and to H within 2.45, 2.2 and 2.25, and H to O within 1.3.", "film's_making": "The film is modelled by 7 cubic, periodic and stoichiometric cells of 168 atoms, with no surface and no hydrogen of their own. A learned potential cooled each from a melt, at 10 K/ps from 1,900 to 700 K, at no pressure. 1 more of this film's cells was dropped for beginning to crystallise. r²SCAN relaxed the cells to zero pressure, though a cube keeps a shear stress of about 1 GPa, and aged them: it put a vacancy (neutral, and +2) or a proton at each O, or a hydride beside each metal atom, relaxed, undid that and relaxed again, and kept any form that was over 0.04 eV lower with no O–O or metal–metal bond. A wider search can still find lower ones. A sputtered or ALD film isn't made so, and its structure may differ.", "known_errors": "Against PySCF's r²SCAN with all electrons in 11 small molecules, the gradients at In, Ga and Zn were on average 10 to 12% too small with the usual potentials, and 2 to 4% with semicore ones, which free the next s and p shells. With either they were about 4% too small at O, and 3% too large at H. In four cells of amorphous InGaZnO₄, semicore potentials raised In's by 10%, Ga's by 9% and Zn's by 4%. No value here is corrected for that. In five defects' cells with the usual potentials, a cutoff of 600 eV or four k-points moved an element's in r²SCAN by under 1% on average. No larger cell was tried, and no second code has repeated a film.", "lab_check": "Against seven measured couplings of Zn, Ga and O in crystalline oxides and hydroxides, r²SCAN's median miss was 20%, which misses our bar of 15%, LAK's 20% and HSE06's 18%. r²SCAN's were 20 to 26% too small at three Ga, 43% at the one Zn, and up to 17% too large at three O. With semicore potentials, which we tried afterwards, its median miss was 18%. We found none at In or H, or in a film.", "series": "Quadrupole couplings: added H atoms in amorphous In–Ga–Zn oxide (In:Ga:Zn = 3:1:2)", "cell": {"name": "cell 6, site 90", "atoms_with_no_defect": "In36 Ga12 Zn24 O96", "side_Å": 12.86, "film's_density_g/cm³": 6.19}, "charge": "−1", "hydrogen_is": "a hydroxyl", "atoms_within_4_Å_of_the_defect_or_described_below,_by_their_numbers_in_this_cell,_xyz_in_Å": "H 168: 0.00 0.00 0.00; O 162: 0.36 0.89 -0.02; Ga 37: -2.23 -0.85 1.02; In 30: -0.47 0.56 2.56; In 26: 0.70 1.49 -2.13; Zn 55: -0.91 2.58 0.31; Zn 64: 2.47 1.06 0.70; O 90: 0.51 -0.53 -2.74; O 141: -3.02 -0.87 -0.69; O 103: 3.21 -0.57 -0.04; O 109: 1.66 1.29 2.64; O 81: 1.37 -2.63 1.63; O 131: 2.63 1.93 -1.13; O 137: 0.26 3.31 -1.08; Zn 66: 2.61 -2.46 0.19; O 132: -2.65 2.45 -0.45; O 100: -2.07 -2.71 1.41; O 136: -0.56 2.95 2.16; O 146: -0.34 -1.36 3.64; O 151: -1.28 1.77 -3.26", "about_this_form": ["Its H is bonded as at charge +1, and metals nearby trap the two further electrons. Except in Ga-rich films with no In, such forms nearly always lie over their site's form at +1 in HSE06, even with the Fermi level at the conduction edge.", "The film doesn't go back once this defect is undone, so its changes include a lasting rearrangement."], "nuclei": [{"nucleus": "²H of atom 168", "is": "a hydroxyl's H", "neighbours_(and_how_many_O_each_metal_has)": "nearest O at 0.965 and 2.83 Å; its O has Zn at 2.14 Å (4 O), In at 2.22 Å (6 O), Zn at 2.23 Å (5 O)", "C_Q_MHz": {"r²SCAN": 0.3, "LAK": 0.3, "HSE06": 0.302}, "η": {"r²SCAN": 0.02, "LAK": 0.02, "HSE06": 0.02}}, {"nucleus": "¹⁷O of atom 162", "is": "a hydroxyl's O", "neighbours_(and_how_many_O_each_metal_has)": "Zn at 2.14 Å (4 O), In at 2.22 Å (6 O), Zn at 2.23 Å (5 O); H at 0.965 Å", "from_the_defect_Å": 0.97, "in_the_perfect_film": "Ga at 1.85 Å (4 O), Zn at 2.06 Å (4 O), In at 2.08 Å (5 O)", "moved_from_there_Å": 1.51, "in_the_perfect_film_in_r²SCAN": {"C_Q_MHz": 3.97, "η": 0.62}, "C_Q_MHz": {"r²SCAN": -6.39, "LAK": -6.62, "HSE06": -6.43}, "η": {"r²SCAN": 0.29, "LAK": 0.29, "HSE06": 0.3}}, {"nucleus": "⁷¹Ga of atom 37", "is": "a metal with a share of the trapped electrons", "neighbours": "O at 1.87, 1.88 and 1.91 Å; nearest metal In at 2.73 Å", "from_the_defect_Å": 2.6, "in_the_perfect_film": "O at 1.84, 1.85, 1.87 and 1.88 Å; nearest metal In at 3.10 Å", "moved_from_there_Å": 0.21, "s_electrons_gained_in_r²SCAN": 0.1, "in_the_perfect_film_in_r²SCAN": {"C_Q_MHz": 20.4, "η": 0.07}, "C_Q_MHz": {"r²SCAN": 16.8, "LAK": 17.6, "HSE06": 17.2}, "η": {"r²SCAN": 0.28, "LAK": 0.4, "HSE06": 0.29}}, {"nucleus": "¹¹⁵In of atom 30", "is": "a metal with a share of the trapped electrons", "neighbours": "O at 2.16, 2.21, 2.25 and 2.43 Å; nearest metal Ga at 2.73 Å", "from_the_defect_Å": 2.66, "in_the_perfect_film": "O at 2.08, 2.10, 2.11, 2.18 and 2.31 Å; nearest metal Zn at 3.00 Å", "moved_from_there_Å": 0.29, "s_electrons_gained_in_r²SCAN": 0.09, "in_the_perfect_film_in_r²SCAN": {"C_Q_MHz": 218, "η": 0.68}, "C_Q_MHz": {"r²SCAN": -220, "LAK": -232, "HSE06": -240}, "η": {"r²SCAN": 0.62, "LAK": 0.55, "HSE06": 0.59}}], "other_atoms_within_4_Å": {"columns": "the atom (and its neighbours), its distance from the defect in Å, C_Q in MHz in the perfect film in r²SCAN, the same here in r²SCAN, LAK and HSE06, and η here in r²SCAN", "rows": ["In 26 (6 O, was 5 O) 2.70 -233 -159 -157 -167 0.73", "Zn 55 (4 O) 2.75 19.4 27.2 27.9 28.0 0.40", "Zn 64 (5 O, was 4 O) 2.78 15.2 10.6 10.8 10.8 0.83", "O 90 (In3) 2.83 5.32 4.84 4.45 5.09 0.59", "O 141 (InGa2) 3.21 5.17 5.51 5.15 5.74 0.38", "O 103 (GaZn3) 3.26 -3.28 -3.33 -3.28 -3.40 0.64", "O 109 (In2GaZn) 3.37 -2.08 2.06 1.97 2.15 0.79", "O 81 (In2Zn) 3.38 5.19 4.85 4.46 5.13 0.52", "O 131 (In2Zn2) 3.45 3.82 -2.83 -2.80 -2.83 0.93", "O 137 (In2GaZn) 3.49 4.31 2.89 2.73 2.98 0.38", "Zn 66 (4 O) 3.59 -20.9 -20.1 -20.3 -21.0 0.76", "O 132 (GaZn2) 3.64 4.77 4.82 4.45 5.01 0.21", "O 100 (In3Ga) 3.69 2.80 2.47 2.26 2.56 0.42", "O 136 (In3Zn) 3.70 2.45 2.81 2.56 2.97 0.43", "O 146 (In3Ga) 3.90 -1.97 0.96 0.85 1.01 0.93", "O 151 (In3Zn) 3.93 -1.71 -1.56 -1.37 -1.73 0.84"]}, "run_times": ["r²SCAN ground state, with core levels and field gradients, in VASP, 2 runs (168 to 169 atoms): 788 to 914 s each on 16 vCPUs (AMD EPYC, Intel Xeon).", "LAK ground state, with core levels and field gradients, in VASP (169 atoms): 881 s on 16 vCPUs (AMD EPYC).", "HSE06 ground state, with core levels and field gradients, in VASP (169 atoms): 2,719 s on 16 vCPUs (AMD EPYC)."]}